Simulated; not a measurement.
{"formula": "BaCa2In6O12", "space_group": "P-6", "property": "electric field gradients and quadrupole couplings", "method": {"name": "r²SCAN", "program": "dft", "known_error": "In our tests on 74 crystals, 83 quadrupole couplings of various elements lay typically 10% from the measured ones, and within 25% four times in five, though small ones can be far off."}, "notes": ["The gradients are for atoms at rest. Vzz is the tensor's principal value of largest size. A coupling is the size of eQVzz/h, for the isotope's tabulated quadrupole moment Q (Stone, IAEA, INDC(NDS)-0833, 2021). A site's number counts its element's sites in the structure's order.", "Spin–orbit coupling is left out, which can move the gradients at and beside In. In our tests it moved some heavy elements' by next to nothing, and Bi's in Bi₂Se₃ by over half.", "The remaining notes are on the crystal's structure and ground state.", "The gap in r²SCAN is typically 20 to 30% too narrow, by our tests."], "caution": "Some of these results are doubtful; see the notes after them.", "values": {"sites": {"Ba": {"Vzz_1e21_V_per_m2": 31.2, "asymmetry": 0.0, "isotope": "137Ba", "quadrupole_coupling_size_MHz": 178, "highest_NQR_line_MHz": 89.1}, "Ca1": {"Vzz_1e21_V_per_m2": -3.56, "asymmetry": 0.0, "isotope": "43Ca", "quadrupole_coupling_size_MHz": 3.51, "highest_NQR_line_MHz": 0.752}, "Ca2": {"Vzz_1e21_V_per_m2": -4.56, "asymmetry": 0.0, "isotope": "43Ca", "quadrupole_coupling_size_MHz": 4.5, "highest_NQR_line_MHz": 0.965}, "In1": {"Vzz_1e21_V_per_m2": 4.1, "asymmetry": 0.88, "Vzz_axis": "at right angles to c", "isotope": "115In", "quadrupole_coupling_size_MHz": 76.4, "highest_NQR_line_MHz": 11.9}, "In2": {"Vzz_1e21_V_per_m2": 4.43, "asymmetry": 0.14, "Vzz_axis": "at right angles to c", "isotope": "115In", "quadrupole_coupling_size_MHz": 82.7, "highest_NQR_line_MHz": 13.8}, "O1": {"Vzz_1e21_V_per_m2": -5.22, "asymmetry": 0.37, "isotope": "17O", "quadrupole_coupling_size_MHz": 3.23, "highest_NQR_line_MHz": 0.945}, "O2": {"Vzz_1e21_V_per_m2": -3.46, "asymmetry": 0.43, "isotope": "17O", "quadrupole_coupling_size_MHz": 2.14, "highest_NQR_line_MHz": 0.62}, "O3": {"Vzz_1e21_V_per_m2": -2.48, "asymmetry": 0.15, "isotope": "17O", "quadrupole_coupling_size_MHz": 1.53, "highest_NQR_line_MHz": 0.458}, "O4": {"Vzz_1e21_V_per_m2": -3.26, "asymmetry": 0.41, "isotope": "17O", "quadrupole_coupling_size_MHz": 2.02, "highest_NQR_line_MHz": 0.587}}}, "structure": {"cell": {"a": 9.907, "c": 3.249}, "sites": [["Ba", "1a", 0, 0, 0], ["Ca", "1c", "1/3", "2/3", 0], ["Ca", "1f", "2/3", "1/3", 0.5], ["In", "3j", 0.005, 0.353, 0], ["In", "3k", 0.3525, 0.3483, 0.5], ["O", "3j", 0.1126, 0.8019, 0], ["O", "3j", 0.5316, 0.3975, 0], ["O", "3k", 0.1304, 0.5285, 0.5], ["O", "3k", 0.2859, 0.1017, 0.5]], "relaxed_in": "r²SCAN", "starting_structure": "a calculated one from the Alexandria database"}, "ground_state": {"method": "r²SCAN", "program": "dft", "energy_above_hull_meV_per_atom": 0, "magnetic_order": "none"}, "notes_on_the_results": {"notes": ["By Löwdin's projections, In1's p orbital along the axis of Vzz holds 0.40 electrons, and the two across it 0.40 each on average; In2's p orbital along the axis of Vzz holds 0.40 electrons, and the two across it 0.40 each on average. These counts move charge from anions to cations, so they compare only between sites with like neighbours, and to about 0.03 electron. In our tests an imbalance of under 0.2 electron followed the gradient poorly.", "Where the asymmetry is near 1, Vzz's sign and axis say little."]}, "run_times": {"this_property": ["r²SCAN single point with electric field gradients (21 atoms, 192 k-points): 28 s on 4 vCPUs (AMD EPYC).", "r²SCAN single point (21 atoms, 192 k-points): 44 s on 4 vCPUs (AMD EPYC).", "Together these used 4.8 vCPU-minutes."]}}